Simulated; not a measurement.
{"formula": "BaSr5O6", "space_group": "C2/m", "property": "Seebeck coefficient against doping and temperature", "of": {"carriers": "electrons"}, "method": {"name": "Boltzmann equation at a constant relaxation time, on r²SCAN's bands with spin–orbit coupling", "program": "The DFT code and BoltzTraP2 26.3.1"}, "notes": ["BoltzTraP2 interpolated the bands from 566 k-points that symmetry leaves distinct, and misses further points near the edges by about 1 meV.", "Each mass is that of one parabolic band with as many electrons and the same conductivity or Seebeck coefficient.", "The values without an axis are for grains of all orientations side by side. In so low a symmetry the axes are the conductivity's principal ones, which are found anew at each doping and temperature.", "While one sign of carrier conducts, the coefficient depends on how the relaxation time changes with energy, and not on its length. The second set of values has scattering in proportion to the density of states, which in doped crystals missed measurements by more, nearly always falling short, and sometimes had the wrong sign.", "The highest power factor is sought among the dopings of 10¹⁷ to 10²¹ per cm³ that give the coefficient the carriers' own sign, and leave the Fermi level within 0.5 eV of the gap.", "Doping only moves the Fermi level in the static crystal's bands, which is crude at 10²¹ per cm³. Phonon drag and polarons are left out, and whether the crystal can be so doped or so heated isn't calculated.", "The remaining notes are on the crystal's structure and ground state.", "The gap in r²SCAN is typically 20 to 30% too narrow, by our tests."], "caution": "Some of these results are doubtful; see the notes after them.", "values": {"net_doping_per_cm3": [1e+18, 1e+19, 1e+20, 1e+21], "seebeck_coefficient_microvolt_per_K": {"300 K": [-517, -321, -142, -37], "600 K": [-608, -411, -220, -69], "900 K": [-660, -462, -268, -96]}, "seebeck_coefficient_with_scattering_by_density_of_states_microvolt_per_K": {"300 K": [-459, -267, -105, -26], "600 K": [-558, -362, -177, -48], "900 K": [-613, -416, -224, -68]}, "seebeck_coefficient_by_axis_microvolt_per_K": {"best conducting": {"300 K": [-514, -319, -141, -40], "600 K": [-608, -410, -220, -72], "900 K": [-661, -463, -269, -100]}, "second": {"300 K": [-514, -318, -140, -38], "600 K": [-606, -408, -217, -71], "900 K": [-656, -458, -271, -98]}, "third": {"300 K": [-524, -327, -143, -33], "600 K": [-612, -414, -222, -62], "900 K": [-664, -466, -263, -90]}}, "conductivity_over_relaxation_time_1e18_per_ohm_m_s": {"300 K": [0.054, 0.53, 5.3, 52], "600 K": [0.053, 0.53, 5.2, 51], "900 K": [0.052, 0.52, 5.2, 49]}, "conductivity_over_relaxation_time_by_axis_1e18_per_ohm_m_s": {"best conducting": {"300 K": [0.056, 0.56, 5.5, 53], "600 K": [0.054, 0.54, 5.4, 52], "900 K": [0.053, 0.53, 5.3, 52]}, "second": {"300 K": [0.055, 0.55, 5.3, 52], "600 K": [0.053, 0.53, 5.2, 51], "900 K": [0.051, 0.51, 5.1, 50]}, "third": {"300 K": [0.05, 0.5, 5.1, 50], "600 K": [0.051, 0.51, 5.1, 48], "900 K": [0.051, 0.51, 5.1, 46]}}, "fermi_level_above_the_conduction_band_bottom_eV": {"300 K": [-0.08, -0.02, 0.06, 0.29], "600 K": [-0.23, -0.11, 0.03, 0.29], "900 K": [-0.4, -0.22, -0.02, 0.28]}, "conductivity_mass_in_electron_masses": {"300 K": [0.53, 0.53, 0.53, 0.55], "600 K": [0.54, 0.54, 0.54, 0.56], "900 K": [0.54, 0.54, 0.55, 0.57]}, "seebeck_mass_in_electron_masses": {"300 K": [1.2, 1.2, 1.2, 1.2], "600 K": [1.2, 1.2, 1.2, 1.2], "900 K": [1.2, 1.2, 1.2, 1.1]}, "highest_power_factor_over_relaxation_time_1e10_W_per_m_K2_s": {"300 K": 11, "600 K": 30, "900 K": 52}, "doping_at_that_power_factor_per_cm3": {"300 K": 1e+20, "600 K": 3e+20, "900 K": 5e+20}, "seebeck_coefficient_at_that_power_factor_microvolt_per_K": {"300 K": -134, "600 K": -131, "900 K": -146}, "gap_of_these_bands_eV": 3.42}, "structure": {"cell": {"a": 6.405, "b": 11.094, "c": 6.397, "beta": 109.5}, "sites": [["Ba", "2a", 0, 0, 0], ["Sr", "2d", 0, 0.5, 0.5], ["Sr", "4g", 0, 0.3335, 0], ["Sr", "4h", 0, 0.1682, 0.5], ["O", "4i", 0.2595, 0, 0.7438], ["O", "8j", 0.2426, 0.3275, 0.7458]], "relaxed_in": "r²SCAN", "starting_structure": "a calculated one from the Alexandria database"}, "ground_state": {"method": "r²SCAN", "program": "dft", "energy_above_hull_meV_per_atom": 16, "magnetic_order": "none"}, "notes_on_the_results": {"notes": ["The bands have a gap of 3.42 eV, against a gap of 3.44 eV without spin–orbit coupling.", "Within 0.3 eV of their bottom, the conduction bands have minima at the zone-boundary point k = (0, 1, 0) (one valley) and at the zone-boundary point k = (0.5, 0.5, −0.5) (2 valleys, 0.01 eV higher). Here k is in the reciprocal axes of the conventional cell. Valleys with a barrier of under 15 meV between them count as one."], "on_the_method": {"known_error": "In our only tests with gaps over 1 eV in r²SCAN, on three oxides and TiCoSb, whose gaps reach 2.2 eV, it fell short of all 14 measured coefficients, typically by a third."}}, "run_times": {"this_property": ["r²SCAN+SOC single point with band energies, 3 runs (12 atoms, 36 k-points): from 19 s (bands at 63 k-points) to 91 s (bands at 268 k-points) on 16 vCPUs (AMD EPYC), summing to 2.6 min.", "BoltzTraP2, band interpolation and Boltzmann transport (12 atoms, 18 bands, 566 irreducible k-points): 7 s on 4 vCPUs (AMD EPYC).", "BoltzTraP2, band interpolation and search for valleys (12 atoms, 18 bands, 566 irreducible k-points): 4 s on 4 vCPUs (AMD EPYC).", "Together these used 43 vCPU-minutes."]}}